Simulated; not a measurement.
{"formula": "Nb12NiGa3", "space_group": "Pmmm", "property": "relaxed structure and formation energy", "method": {"name": "r²SCAN", "program": "dft", "known_error": "On magnetic metals in our tests, it missed measured formation enthalpies by 0.08 eV per atom and volumes by 2% on average. Its competing phases and elements may have used any of our builds. Put on one zero, their energies agreed within 0.13 meV per atom in nine of ten, but about one magnetic run in fifty ended in another state."}, "notes": ["A learned potential took the relaxation's first steps, and DFT finished it. No distortion of lower symmetry was looked for, except any that an order of spins or orbitals brings, so the crystal may be unstable against one.", "The hull is built from a list of measured and predicted phases of these elements, in the same method. Most of those were relaxed by a learned potential and then loosely by DFT, which in a few left the potential's cell as it was.", "In our tests the cohesive energies of 22 transition metals missed by 0.4 eV per atom on average, and a compound carries its elements' errors in proportion.", "The states at the Fermi level are averaged over about 0.1 eV.", "A label such as Nb1 counts that element's sites, in the structure's order.", "The formation energy is relative to bcc Nb, ferromagnetic fcc Ni and α-Ga.", "Our list of phases has no other structure of this formula, so none was compared."], "caution": "Some of these results are doubtful; see the notes after them.", "structure": {"cell": {"a": 5.129, "b": 5.134, "c": 10.309}, "sites": [["Nb", "2m", 0, 0.2559, 0], ["Nb", "2n", 0, 0.2463, 0.5], ["Nb", "2s", 0.5, 0, 0.1187], ["Nb", "2s", 0.5, 0, 0.3711], ["Nb", "4x", 0.2529, 0.5, 0.2459], ["Ni", "1f", 0.5, 0.5, 0], ["Ga", "1h", 0.5, 0.5, 0.5], ["Ga", "2q", 0, 0, 0.2518]], "relaxed_in": "r²SCAN", "before_relaxation": {"source": "a guess, made by putting other elements into a known structure and scaling its cell", "space_group": "Pmmm", "cell": {"a": 5.149, "b": 5.156, "c": 10.384}, "sites": [["Nb", "2m", 0, 0.2556, 0], ["Nb", "2n", 0, 0.2439, 0.5], ["Nb", "2s", 0.5, 0, 0.1169], ["Nb", "2s", 0.5, 0, 0.3688], ["Nb", "4x", 0.2548, 0.5, 0.2449], ["Ni", "1f", 0.5, 0.5, 0], ["Ga", "1h", 0.5, 0.5, 0.5], ["Ga", "2q", 0, 0, 0.25]]}}, "values": {"formation_energy_eV_per_atom": -0.194, "energy_above_hull_meV_per_atom": 48, "cohesive_energy_eV_per_atom": 5.84, "band_gap_eV": 0.0, "states_at_fermi_level_per_eV_per_atom": 1.14, "unenhanced_sommerfeld_coefficient_mJ_per_K2_per_mol_of_atoms": 2.68, "density_g_per_cm3": 8.46, "volume_Å3_per_atom": 16.96, "magnetic_order": "antiferromagnetic", "kind_of_order_is_decided_in_this_method": false, "net_moment_μB_per_formula_unit": 0.0, "dimensions_of_bonding": 3, "is_polar": false, "nearest_neighbours_Å": {"Nb–Nb": 2.45, "Nb–Ni": 2.83, "Nb–Ga": 2.84}, "neighbours": {"Nb1 and Nb3": "10 Nb (2 at 2.45 to 2.63 and 8 at 3.11 to 3.15 Å), 2 Ni at 2.84 to 2.85 Å and 2 Ga at 2.91 Å", "Nb2 and Nb4": "10 Nb (2 at 2.53 to 2.66 and 8 at 3.14 to 3.20 Å) and 4 Ga at 2.84 to 2.89 Å", "Nb5": "10 Nb (2 at 2.53 to 2.59 and 8 at 3.11 to 3.20 Å), 1 Ni at 2.83 Å and 3 Ga (2 at 2.88 and 1 at 2.91 Å)", "Ni": "12 Nb (4 at 2.83, 4 at 2.84 and 4 at 2.85 Å) [icosahedron]", "Ga1 and Ga2": "12 Nb at 2.84 to 2.91 Å [icosahedron]"}, "lowest_mixture_of_other_formulas": [{"formula": "Nb3Ga2", "space_group": "P4/mbm", "share_of_atoms": 0.469, "formation_energy_eV_per_atom": -0.449, "structure_is_from": "the Materials Project"}, {"formula": "Nb", "share_of_atoms": 0.344}, {"formula": "Nb2Ni", "space_group": "I4/mcm", "share_of_atoms": 0.188, "formation_energy_eV_per_atom": -0.169, "structure_is_by_analogy": true}], "energy_above_that_mixture_meV_per_atom": 48}, "notes_on_the_results": {"notes": ["The magnetic order is undecided, since the lowest states are too close to rank with confidence. DFT often gives a metal weak moments that the real one lacks, so this one's may not be real."]}, "run_times": {"relaxation_and_ground_state": ["The learned potential PET-OMat, first guess at the structure, which DFT may not use (16 atoms): 9 s on 4 vCPUs (Intel Xeon).", "r²SCAN single point, 2 runs (16 atoms): 36 s (144 k-points, light settings) and 51 s (48 k-points, spin-polarised) on 4 vCPUs (Intel Xeon).", "r²SCAN single point, 9 runs (spin-polarised): from 9 s (16 atoms, 128 k-points, light settings) to 55 s (32 atoms, 160 k-points) on 16 vCPUs, summing to 4.9 min.", "r²SCAN relaxation (16 atoms, 144 k-points, spin-polarised, 6 steps): 49 s on 16 vCPUs (Intel Xeon).", "r²SCAN single point, 3 runs (32 atoms, spin-polarised, light settings): from 56 s (72 k-points) to 1.7 min (64 k-points) on 16 vCPUs (Intel Xeon), summing to 3.9 min.", "r²SCAN single point with band energies (32 atoms, 160 k-points, bands at 108 k-points, spin-polarised): 1.9 min on 16 vCPUs (AMD EPYC).", "Together these used 3.2 vCPU-hours."]}}